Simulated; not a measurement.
{"formula": "TaIrS4", "space_group": "Pmn2_1", "property": "one free layer's structure and bands, and the energy to peel it off the crystal", "method": {"name": "r²SCAN+rVV10, with HSE06 for the gap that is marked so", "program": "dft", "known_error": "In our tests its exfoliation energies lay within the wide scatter of measurements for three crystals and 35% under the one measurement for a fourth, the gaps of 11 monolayers were on average a fifth narrower than tunnelling spectra give on a substrate (which itself narrows them), and the ionisation energies of three dichalcogenides were within 0.15 eV of the usual values on a substrate, so that with the narrow gaps their affinities came out 0.4 to 0.6 eV too large, while wide-gap BN's ionisation energy was 1.5 eV too small. Those tests were all without HSE06."}, "notes": ["The layer's other figures leave out spin–orbit coupling.", "The shortest contact between the crystal's layers is S–S.", "The layer was relaxed with about 14 Å of vacuum between its images, keeping its symmetry, and wasn't tested for distortions or unstable vibrations. Its cell is converged to about 0.3% by its stress, with any steps made between relaxations in fixed cells.", "The space group and the ground state are the bulk crystal's, as are the sizes of the errors in the later notes, though their warnings about the method hold for the layer too."], "caution": "Some of these results are doubtful; see the notes after them.", "structure": {"free_layer": {"layer_group_in_its_standard_setting": "p2_1/m11", "cell": {"a": 3.469, "b": 11.284, "gamma": 90.0}, "columns": ["element", "x", "y", "height_Å"], "atoms": [["Ir", 0.75, 0.3621, -0.021], ["Ir", 0.25, 0.6379, 0.021], ["Ta", 0.75, 0.8463, -0.044], ["Ta", 0.25, 0.1537, 0.044], ["S", 0.25, 0.7908, -1.645], ["S", 0.25, 0.3037, -1.564], ["S", 0.75, 0.0479, -1.292], ["S", 0.75, 0.5449, -1.22], ["S", 0.25, 0.4551, 1.22], ["S", 0.25, 0.9521, 1.292], ["S", 0.75, 0.6963, 1.564], ["S", 0.75, 0.2092, 1.645]], "relaxed_in": "r²SCAN+rVV10"}, "bulk_crystal": {"cell": {"a": 3.469, "b": 11.284, "c": 11.86}, "sites": [["Ir", "2a", 0, 0.035, 0], ["Ir", "2a", 0, 0.241, 0.4965], ["Ta", "2a", 0, 0.551, 1.0031], ["Ta", "2a", 0, 0.7567, 0.4957], ["S", "2a", 0, 0.0581, 0.3953], ["S", "2a", 0, 0.1886, 0.8607], ["S", "2a", 0, 0.3493, 0.1088], ["S", "2a", 0, 0.393, 0.6378], ["S", "2a", 0, 0.5549, 0.3911], ["S", "2a", 0, 0.7, 0.8667], ["S", "2a", 0, 0.8523, 0.1006], ["S", "2a", 0, 0.9076, 0.6304]], "relaxed_in": "r²SCAN+rVV10", "starting_structure": "a guess, made by putting other elements into another crystal's structure, and relaxing or resizing it with learned potentials"}}, "values": {"exfoliation_energy_meV_per_Å2": 21.2, "exfoliation_energy_meV_per_atom": 69, "layer_band_gap_eV": 0.74, "layer_gap_is_direct": true, "layer_valence_top_at": "Γ", "layer_conduction_bottom_at": "Γ", "layer_band_gap_hse06_eV": 1.22, "layer_band_gap_with_spin_orbit_eV": 0.74, "layer_ionisation_energy_eV": 6.14, "layer_electron_affinity_eV": 5.4, "layer_magnetic_order": "none", "layer_thickness_between_outermost_nuclei_Å": 3.29, "layer_strain_when_freed_percent": 0.0, "layer_spacing_in_the_crystal_Å": 5.93, "shortest_contact_between_layers_Å": 3.51}, "ground_state": {"method": "r²SCAN+rVV10", "program": "dft", "energy_above_hull_meV_per_atom": 0, "magnetic_order": "none"}, "notes_on_the_results": {"notes": ["Where the edges lie is less sure than the gap, since other valleys may come close.", "In HSE06, by the DFT code, at the same positions and without spin–orbit coupling, the layer's gap is 1.22 eV, direct or nearly so. The crystal's gap in HSE06 is 1.01 eV.", "In the DFT code's r²SCAN+rVV10, the layer's gap is 0.74 eV with spin–orbit coupling and 0.74 eV without.", "The remaining notes are on the crystal's structure and ground state.", "At its size, the gap in r²SCAN+rVV10 is typically 20 to 40% too narrow, by our tests, and can be under half the real one."]}, "run_times": {"this_property": ["r²SCAN+rVV10 single point, 9 runs (24 atoms, 108 k-points): 19 to 33 s each on 16 vCPUs (AMD EPYC), summing to 4.1 min.", "r²SCAN+rVV10 single point, 3 runs (12 atoms, cell with vacuum): from 18 s (20 k-points) to 29 s (27 k-points) on 4 vCPUs (AMD EPYC), summing to 67 s.", "r²SCAN+rVV10 relaxation in a fixed cell, 3 runs (12 atoms, 27 k-points, cell with vacuum): from 13 s (6 steps) to 17 s (7 steps) on 16 vCPUs (AMD EPYC), summing to 43 s.", "r²SCAN+rVV10 single point with band energies, 4 runs (12 atoms, 27 k-points, cell with vacuum): from 12 s (bands at 50 k-points) to 18 s (bands at 81 k-points) on 16 vCPUs (AMD EPYC), summing to 56 s.", "HSE06 single point with band energies, 2 runs: 17 s (12 atoms, 10 k-points, bands at 2 k-points, cell with vacuum) and 64 s (24 atoms, 32 k-points, bands at 1 k-point) on 32 vCPUs (AMD EPYC).", "HSE06 single point, 2 runs: 56 s (12 atoms, 10 k-points, cell with vacuum) and 2.0 min (24 atoms, 32 k-points) on 32 vCPUs (AMD EPYC).", "r²SCAN+rVV10+SOC single point with band energies (12 atoms, 20 k-points, bands at 13 k-points, cell with vacuum): 32 s on 16 vCPUs (AMD EPYC).", "Together these used 4.0 vCPU-hours."]}}